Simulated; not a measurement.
{"formula": "Na3PrI6", "space_group": "C2", "property": "band gap", "method": {"name": "HSE06, without phonons or spin–orbit coupling, but for the values that name the coupling", "program": "our DFT code"}, "notes": ["Real 4f levels can lie within the gap, and absorb light below it.", "Coordinates of k are in the reciprocal axes of the conventional cell.", "The remaining notes are on the crystal's structure and ground state.", "Pr is calculated as trivalent, with its 4f electrons held in the core, so their moment and levels are left out. Its PAW file is pslibrary's, regenerated with an added f projector that was set by agreement with VASP.", "The ground state's values with spin–orbit coupling are our DFT code's without it, plus the changes that VASP finds in r²SCAN, since our DFT code can't add it with our PAW files that hold 4f electrons in the core."], "caution": "The crystal's structure or ground state is in some doubt; see the notes after the results.", "structure": {"cell": {"a": 7.823, "b": 13.541, "c": 7.745, "beta": 109.9}, "sites": [["Na", "2a", 0, 0, 0], ["Na", "2a", 0, 0.3349, 0], ["Na", "2b", 0, 0.8352, 0.5], ["Pr", "2a", 0, 0.6665, 0], ["I", "4c", 0.2472, 0.8312, 0.2511], ["I", "4c", 0.2463, 0.6682, 0.7523], ["I", "4c", 0.2489, 0.5028, 0.2494]], "relaxed_in": "r²SCAN+rVV10", "starting_structure": "a calculated one, made by putting other elements into a structure from the Materials Project or the Crystallography Open Database and relaxing it with the learned potential PET-OMat"}, "values": {"band_gap_eV": 4.05, "gap_type": "indirect", "valence_top_at": "Γ", "conduction_bottom_at": "zone-boundary point k = (0, 1, 0)", "least_direct_gap_eV": 4.15, "least_direct_gap_at": "zone-boundary point k = (0, 1, 0)", "band_gap_with_spin_orbit_eV": 3.72, "least_direct_gap_with_spin_orbit_eV": 3.97}, "ground_state": {"method": "r²SCAN+rVV10", "program": "our DFT code", "energy_above_hull_meV_per_atom": 28, "band_gap_eV": 3.47, "band_gap_with_spin_orbit_eV": 3.14, "magnetic_order_without_4f_moments": "none"}, "notes_on_the_results": {"notes": ["The gap with spin–orbit coupling is HSE06's, less the 0.33 eV that the coupling takes from the gap in VASP's r²SCAN on this structure. That is only an estimate, and may be too wide, since VASP's band edges weren't searched for. The least direct gap with it is estimated in the same way. The coupling can't be added in our DFT code, since our PAW files with 4f electrons in the core are only scalar-relativistic.", "The remaining notes are on the crystal's structure and ground state.", "The ground state's band edges weren't searched for again with spin–orbit coupling, so its gap with that may be too wide."], "on_the_method": {"known_error": "In our tests on ten ionic halides to which it gave 4 to 6 eV, HSE06 was 1.1 to 2.6 eV narrower than the measured band gap."}}, "run_times": {"this_property": ["Our DFT code, HSE06 single point with band energies (10 atoms, 20 k-points, bands at 3 k-points): 5.0 min on 16 vCPUs (AMD EPYC)."]}}